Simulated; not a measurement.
{"formula": "Cu(C4H4N2)(SCN)", "space_group": "P2_1", "property": "Seebeck coefficient against doping and temperature", "of": {"carriers": "holes"}, "method": {"name": "Boltzmann equation at a constant relaxation time, on HSE06's bands with spin–orbit coupling, as our own script fitted them to its levels and r²SCAN's", "program": "The DFT code and BoltzTraP2 26.3.1", "known_error": "In our only tests with gaps over 1 eV in r²SCAN, on three oxides and TiCoSb, whose gaps reach 2.2 eV, it fell short of all 14 measured coefficients, typically by a third. Our checks add no k-points between the lines that a note describes, so a value can occasionally be off by several times what they show, above all where many bands cross near an edge, as in a supercell."}, "notes": ["Each mass is that of one parabolic band with as many holes and the same conductivity or Seebeck coefficient.", "While one sign of carrier conducts, the coefficient depends on how the relaxation time changes with energy, and not on its length. The second set of values has scattering in proportion to the density of states, which in doped crystals missed measurements by more, nearly always falling short, and sometimes had the wrong sign.", "Doping only moves the Fermi level in the static crystal's bands, which is crude at 10²¹ per cm³. Phonon drag and polarons are left out, and whether the crystal can be so doped or so heated isn't calculated.", "The remaining notes are on the crystal's structure and ground state.", "r²SCAN+rVV10 puts Cu's and Ag's filled d levels too high, so such a compound's gap is typically 0.6 to 1.1 eV too narrow, and can close."], "caution": "Some of these results are doubtful; see the notes after them.", "structure": {"cell": {"a": 3.695, "b": 10.457, "c": 8.198, "beta": 98.17}, "sites": [["Cu", "2a", 0.2016, 0, 0.0967], ["C", "2a", 0.1078, 0.8489, 0.5483], ["C", "2a", 0.194, 0.7192, 0.5462], ["C", "2a", 0.2881, 0.2895, 0.0848], ["C", "2a", 0.3052, 0.6728, 0.404], ["C", "2a", 0.3201, 0.7581, 0.2753], ["N", "2a", 0.1264, 0.928, 0.4229], ["N", "2a", 0.2335, 0.8818, 0.2854], ["N", "2a", 0.2443, 0.1789, 0.097], ["H", "2a", 0.019, 0.893, 0.6557], ["H", "2a", 0.1707, 0.6583, 0.6508], ["H", "2a", 0.3812, 0.5738, 0.3914], ["H", "2a", 0.403, 0.7285, 0.1595], ["S", "2a", 0.3452, 0.4447, 0.0697]], "relaxed_in": "r²SCAN+rVV10", "starting_structure": "a measured one from the Crystallography Open Database"}, "values": {"net_doping_per_cm3": [1e+18, 1e+19, 1e+20, 1e+21], "seebeck_coefficient_microvolt_per_K": {"300 K": [572, 374, 178, 77], "600 K": [668, 470, 277, 123], "900 K": [727, 529, 333, 154]}, "seebeck_coefficient_with_scattering_by_density_of_states_microvolt_per_K": {"300 K": [551, 352, 151, 25], "600 K": [613, 414, 218, 70], "900 K": [667, 468, 273, 106]}, "seebeck_coefficient_by_axis_microvolt_per_K": {"best conducting": {"300 K": [584, 386, 192, 85], "600 K": [686, 488, 294, 129], "900 K": [738, 540, 343, 155]}, "second": {"300 K": [561, 362, 163, 59], "600 K": [643, 445, 251, 111], "900 K": [709, 511, 316, 151]}, "third": {"300 K": [null, null, null, null], "600 K": [null, null, null, null], "900 K": [null, null, null, null]}}, "conductivity_over_relaxation_time_1e18_per_ohm_m_s": {"300 K": [0.022, 0.22, 2.1, 15], "600 K": [0.018, 0.18, 1.8, 15], "900 K": [0.016, 0.16, 1.6, 14]}, "conductivity_over_relaxation_time_by_axis_1e18_per_ohm_m_s": {"best conducting": {"300 K": [0.033, 0.33, 3.3, 31], "600 K": [0.032, 0.32, 3.2, 30], "900 K": [0.03, 0.3, 3.0, 28]}, "second": {"300 K": [0.033, 0.32, 3.0, 15], "600 K": [0.023, 0.23, 2.2, 15], "900 K": [0.018, 0.18, 1.8, 14]}, "third": {"300 K": [null, null, null, null], "600 K": [null, null, null, null], "900 K": [null, null, null, null]}}, "fermi_level_below_the_valence_band_top_eV": {"300 K": [-0.12, -0.06, 0.01, 0.15], "600 K": [-0.29, -0.17, -0.04, 0.13], "900 K": [-0.48, -0.3, -0.12, 0.11]}, "conductivity_mass_in_electron_masses": {"300 K": [1.3, 1.3, 1.3, 1.8], "600 K": [1.5, 1.5, 1.6, 1.9], "900 K": [1.7, 1.7, 1.8, 2.0]}, "seebeck_mass_in_electron_masses": {"300 K": [1.8, 1.8, 1.7, 2.7], "600 K": [1.9, 1.9, 2.0, 2.3], "900 K": [2.0, 2.0, 2.1, 2.1]}, "highest_power_factor_over_relaxation_time_1e10_W_per_m_K2_s": {"300 K": 9.0, "600 K": 23, "900 K": 34}, "doping_at_that_power_factor_per_cm3": {"300 K": 1e+21, "600 K": 1e+21, "900 K": 9e+20}, "seebeck_coefficient_at_that_power_factor_microvolt_per_K": {"300 K": 77, "600 K": 125, "900 K": 159}, "with_a_coefficient_of_at_least_100_microvolt_per_K": {"highest_power_factor_over_relaxation_time_1e10_W_per_m_K2_s": {"300 K": 6.8}, "doping_at_that_power_factor_per_cm3": {"300 K": 1e+20}, "seebeck_coefficient_at_that_power_factor_microvolt_per_K": {"300 K": 169}}, "gap_of_these_bands_eV": 2.49}, "ground_state": {"method": "r²SCAN+rVV10", "program": "dft", "energy_above_hull_meV_per_atom": 309, "magnetic_order": "none"}, "notes_on_the_results": {"notes": ["The bands are r²SCAN's, corrected by a fit to HSE06's own levels at 50 k-points. Near the edges the fit misses a point that is left out of it by about 8 meV, on average.", "The bands have a gap of 2.49 eV, against a gap of 1.47 eV in r²SCAN with spin–orbit coupling.", "Within 0.3 eV of their top, the valence bands have maxima at the zone-boundary point k = (0, 0, 0.5) (one valley) and at Γ (one valley, 0.13 eV lower). Here k is in the reciprocal axes of the conventional cell. Valleys with a barrier of under 15 meV between them count as one. Where two bands cross, the interpolation can make the crossing look like a valley.", "The sums count the calculated bands' states within 1.2 eV of the band edges, with BoltzTraP2's limit on the Fermi function's argument (fd._FD_XMAX) set to 60. For the second set, our script finds the mean squared velocity at each energy in bins of 0.005 meV, on up to eight randomly shifted k-meshes.", "BoltzTraP2 interpolated the bands from 550 k-points that symmetry leaves distinct, and misses further points near the edges by about 1 meV. The crystal's lattice planes lie up to 10.5 Å apart, so each k-point near a band edge was put on a line of 12 across the zone, at right angles to those planes. As a check, the sums were repeated with lines of half as many, and with a Fourier series that is smoother from one line to the next, each time with other random shifts. That changes the given tables of Seebeck coefficients and conductivities by 5% or less, with a coefficient's size taken as at least 86 μV/K and at most 500. Any that it changes by over 5%, or doesn't give, is null, as is an axis's coefficient wherever its conductivity is. So is any mass or power factor that rests on one, or itself changes by over 10%, or whose best doping isn't settled. The values along an axis are null wherever it conducts under 2% as well as the best, since the fit's errors of a few meV can exceed the bands' own dispersion along it.", "The values without an axis are for grains of all orientations side by side. In so low a symmetry the axes are the conductivity's principal ones, which are found anew at each doping and temperature. It can conduct under 5% as well along the third as it does at best, so the coefficient there is of little use.", "The highest power factor is sought among the dopings of 10¹⁷ to 10²¹ per cm³ that give the coefficient the carriers' own sign, and leave the Fermi level within 0.5 eV of the gap. At 300 K it is still rising at one of those limits. At 300 K its coefficient is under 100 μV/K in size, so the carriers' own conduction of heat would leave a poor thermoelectric.", "The remaining notes are on the crystal's structure and ground state.", "Its volume ends 7% smaller than in the measured structure from which it began. The calculation leaves out thermal and zero-point expansion."]}, "run_times": {"this_property": ["r²SCAN single point (28 atoms, 36 k-points): 20 s on 4 vCPUs (AMD EPYC).", "r²SCAN single point (28 atoms, 120 k-points): 16 s on 16 vCPUs (AMD EPYC).", "r²SCAN single point with band energies, 2 runs (28 atoms, 36 k-points): 10 s (bands at 24 k-points) and 17 s (bands at 98 k-points) on 16 vCPUs (AMD EPYC).", "r²SCAN single point with band energies (28 atoms, 36 k-points, bands at 10 k-points): 22 s on 4 vCPUs (AMD EPYC).", "r²SCAN+SOC single point with band energies, 6 runs (28 atoms, 36 k-points): from 15 s (bands at 3 k-points) to 61 s (bands at 80 k-points) on 16 vCPUs (AMD EPYC), summing to 3.5 min.", "Gaussian-process model of a hybrid's correction to the bands, 4 runs: 2 to 3 s each on 4 vCPUs (Intel Xeon), summing to 9 s.", "HSE06+SOC single point with band energies, 3 runs (28 atoms, 12 k-points, light settings): from 2.8 min (bands at 12 k-points) to 4.6 min (bands at 18 k-points) on 16 vCPUs (AMD EPYC), summing to 11 min.", "r²SCAN+SOC single point with band energies, 4 runs (28 atoms, 36 k-points, bands at 90 k-points): 74 to 94 s each on 16 vCPUs (Intel Xeon), summing to 5.7 min.", "BoltzTraP2, band interpolation and Boltzmann transport, 3 runs (28 atoms, 16 bands): from 23 s (550 irreducible k-points) to 25 s (343 irreducible k-points) on 4 vCPUs (Intel Xeon), summing to 73 s.", "BoltzTraP2, band interpolation and search for valleys (28 atoms, 16 bands, 196 irreducible k-points): 4 s on 4 vCPUs (Intel Xeon).", "Together these used 5.7 vCPU-hours."]}}